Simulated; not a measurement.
{"formula": "BaSO4", "space_group": "Pnma", "property": "relaxed structure and ground state", "method": {"name": "r²SCAN", "program": "ABINIT 10.8.3", "in_general": "The crystal is relaxed with density functional theory in ABINIT, a plane-wave PAW code, using r²SCAN, a meta-GGA functional, with spin. DFT starts from a learned potential's guess (PET-MAD or PET-OMat) where that lies near the starting structure, and from the starting structure too where the guess goes far. A few collinear magnetic orders are tried wherever a moment survives, and the relaxation keeps the starting symmetry unless such an order lowers it. All this is at 0 K, for perfectly ordered crystals, without zero-point energy, spin–orbit coupling, a Hubbard U or long-range dispersion forces. ABINIT's PAW files are the JTH set, which was made with PBE.", "caveats": ["With this program's PAW files, the formation energies of some oxides, nitrides and fluorides lay 0.04 to 0.07 eV per atom from another program's in tests."]}, "structure": {"cell": {"a": 8.931, "b": 5.474, "c": 7.195}, "sites": [["Ba", "4c", 0.1848, 0.25, 0.1577], ["S", "4c", 0.0635, 0.25, 0.6903], ["O", "4c", 0.1853, 0.25, 0.5511], ["O", "4c", 0.4144, 0.25, 0.8953], ["O", "8d", 0.0802, 0.03, 0.8109]], "relaxed_in": "r²SCAN", "starting_structure": "a measured one from the Crystallography Open Database", "before_relaxation": {"space_group": "Pnma", "cell": {"a": 8.881, "b": 5.454, "c": 7.157}, "sites": [["Ba", "4c", 0.1845, 0.25, 0.1584], ["S", "4c", 0.0625, 0.25, 0.691], ["O", "4c", 0.1824, 0.25, 0.5501], ["O", "4c", 0.412, 0.25, 0.8927], ["O", "8d", 0.0806, 0.0301, 0.8111]]}}, "values": {"volume_Å3_per_atom": 14.66, "density_g_per_cm3": 4.41, "formation_energy_eV_per_atom": -2.413, "band_gap_eV": 6.95, "least_direct_gap_eV": 6.99, "magnetic_order": "none"}, "measured": ["Measured at 293 K: a = 8.881 Å, b = 5.454 Å and c = 7.157 Å (Paulsen et al., Zeitschrift für Kristallographie - New Crystal Structures, 2023; COD 8107510). The relaxed volume is 1.5% larger. In the measured cell, the relaxed fractional coordinates put every atom within 0.03 Å of its measured place."], "notes_on_the_results": {"notes": ["Relaxed BaSO₄: space group Pnma, 24 atoms in the primitive cell, 14.66 Å³ per atom, 4.41 g/cm³", "Neighbours: Ba has 12 O at 2.79 to 3.35 Å. S has 4 O (1 at 1.47, 1 at 1.48 and 2 at 1.49 Å). O1 has 1 S at 1.48 Å and 3 Ba (1 at 2.83 and 2 at 3.07 Å). O2 has 1 S at 1.47 Å and 3 Ba (1 at 2.79 and 2 at 3.35 Å). O3 has 1 S at 1.49 Å and 3 Ba (1 at 2.82, 1 at 2.83 and 1 at 2.92 Å). The shortest Ba–S distance is 3.53 Å.", "Formation energy: −2.413 eV per atom, from bcc Ba (space group Im-3m), orthorhombic S₈ (space group Fddd) and O₂ molecules.", "Magnetism: no moments survive from a start with parallel spins.", "Band gap (r²SCAN): 6.95 eV, indirect, from a point near k = (0, 0, 0.33) to Γ. At their nearest, the two edges' k-points lie 0.29 Å⁻¹ apart. The least direct gap is 6.99 eV, at Γ. Here k is in the reciprocal axes of the conventional cell."]}, "run_times": {"this_calculation": ["The learned potential PET-MAD, first guess at the structure, which DFT may not use (24 atoms): 11 s on 4 vCPUs (Intel Xeon).", "ABINIT, r²SCAN single point, 2 runs (24 atoms): 5.2 min (18 k-points, spin-polarised, light settings) and 6.1 min (72 k-points) on 16 vCPUs (AMD EPYC).", "The learned potential PET-OMat, finite-difference Hessian to precondition DFT's relaxation (24 atoms): 11 s on 4 vCPUs (AMD EPYC).", "ABINIT, r²SCAN relaxation (24 atoms, 18 k-points, 3 steps): 12 min on 16 vCPUs (AMD EPYC).", "ABINIT, r²SCAN single point with band energies (24 atoms, 36 k-points, bands at 81 k-points): 14 min on 16 vCPUs (AMD EPYC).", "Together these used 9.9 vCPU-hours."]}}